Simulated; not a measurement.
{"formula": "CaIrSiN", "space_group": "P4/nmm", "property": "electric field gradients and quadrupole couplings", "method": {"name": "r²SCAN", "program": "dft", "known_error": "These runs use's own PAW data, which differ from the ground state's."}, "notes": ["The gradients are for atoms at rest. Vzz is the tensor's principal value of largest size. A coupling is the size of eQVzz/h, for the isotope's tabulated quadrupole moment Q (Stone, IAEA, INDC(NDS)-0833, 2021).", "Spin–orbit coupling is left out, which can move the gradients at and beside Ir. In our tests it moved some heavy elements' by next to nothing, and Bi's in Bi₂Se₃ by over half."], "caution": "Some of these results are doubtful; see the notes after them.", "values": {"sites": {"Ca": {"Vzz_1e21_V_per_m2": -2.55, "asymmetry": 0.0, "isotope": "43Ca", "quadrupole_coupling_size_MHz": 2.51, "highest_NQR_line_MHz": 0.539}, "Ir": {"Vzz_1e21_V_per_m2": 34.1, "asymmetry": 0.0, "Vzz_axis": "along c", "isotope": "191Ir", "quadrupole_coupling_size_MHz": 672, "highest_NQR_line_MHz": 336}, "Si": {"Vzz_1e21_V_per_m2": -5.19, "asymmetry": 0.0}, "N": {"Vzz_1e21_V_per_m2": -1.13, "asymmetry": 0.0, "isotope": "14N", "quadrupole_coupling_size_MHz": 0.558, "highest_NQR_line_MHz": 0.418}}}, "structure": {"origin_choice": 2, "cell": {"a": 3.918, "c": 8.265}, "sites": [["Ca", "2c", 0.25, 0.25, 0.3591], ["Ir", "2a", 0.75, 0.25, 0], ["Si", "2c", 0.25, 0.25, 0.8412], ["N", "2c", 0.25, 0.25, 0.6386]], "relaxed_in": "r²SCAN", "starting_structure": "a guess, made by putting other elements into another crystal's structure, and relaxing or resizing it with learned potentials"}, "ground_state": {"method": "r²SCAN", "program": "dft", "energy_above_hull_meV_per_atom": 0, "magnetic_order": "none"}, "notes_on_the_results": {"notes": ["By Löwdin's projections in the DFT code, Ir's d orbitals hold 8.18 electrons, and dxy + dx²−y² − (dxz + dyz)/2 − dz² is −0.15, with z along the axis of Vzz. These counts move charge from anions to cations, so they compare only between sites with like neighbours, and to about 0.03 electron. A positive imbalance makes Vzz more positive, but uneven p orbitals, which aren't counted, often outweigh it.", "The gradient at Ir is less sure than the known error says.", "At Ca, Si and N, a coarser mesh of k-points may change the gradient by up to a quarter, or by 0.04 × 10²¹ V/m² where it is small."]}, "run_times": {"this_property": ["r²SCAN single point with electric field gradients (8 atoms, 3,150 k-points): 84 s on 4 vCPUs (Intel Xeon).", "r²SCAN single point with electric field gradients on a coarser k-mesh as a check (8 atoms, 1,440 k-points): 32 s on 4 vCPUs (Intel Xeon).", "r²SCAN single point (8 atoms, 648 k-points): 11 s on 4 vCPUs (AMD EPYC).", "Together these used 8.5 vCPU-minutes."]}}